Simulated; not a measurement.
{"formula": "Ca2Ni3Ge2", "space_group": "C2/m", "property": "Bader charges", "method": {"name": "r²SCAN, with Bader's analysis of the density", "program": "our DFT code", "known_error": "In our tests on over 100 crystals, our DFT code's and VASP's mean charges of an element differed by 0.01 e in the median, and by about 0.3 e at most, in perchlorates, where our DFT code's match a calculation with all the electrons."}, "notes": ["Sites are numbered by element in the order of the structure's list, and are given only where an element's atoms differ by 0.05 e or more.", "A Bader charge is not an oxidation state: in a salt it's usually smaller, and in an alloy it also counts how the atoms share the space.", "Our own script averages the atoms' charges, and gives any maximum of the density on a bond between two like atoms of a non-metal or metalloid to those atoms.", "Electrons between the atoms, as in an electride, count as an atom's unless the density has a maximum there."], "caution": "The crystal's structure or ground state is in some doubt; see the notes after the results.", "values": {"mean_charges_e": {"Ca": 1.35, "Ni": -0.48, "Ge": -0.64}, "charges_of_unlike_sites_e": {"Ni1": -0.38, "Ni2": -0.52}, "mean_basin_volumes_Å3": {"Ca": 14.2, "Ni": 17.5, "Ge": 21.2}}, "structure": {"cell": {"a": 10.695, "b": 3.817, "c": 6.777, "beta": 116.82}, "sites": [["Ca", "4i", 0.3714, 0, 0.2448], ["Ni", "2a", 0, 0, 0], ["Ni", "4i", 0.1583, 0, 0.4217], ["Ge", "4i", 0.3576, 0, 0.7803]], "relaxed_in": "r²SCAN", "starting_structure": "a calculated one from the Alexandria database"}, "ground_state": {"method": "r²SCAN", "program": "our DFT code", "energy_above_hull_meV_per_atom": 70, "magnetic_order": "none"}, "notes_on_the_results": {"notes": ["The remaining notes are on the crystal's structure and ground state.", "The crystal lies 70 meV per atom above another structure of this formula, one from the Materials Project in space group Pmma."]}, "run_times": {"this_property": ["Our DFT code, r²SCAN single point with Bader charges (7 atoms, 800 k-points): 29 s on 16 vCPUs (Intel Xeon)."]}}